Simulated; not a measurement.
{"material": "Ca2Pd2Ge", "space_group": "Fdd2 (43)", "method": "Plane-wave PAW DFT in our DFT code, on a perfect, fully ordered crystal, which may really be disordered, or stable only at another pressure or temperature. The main method, r²SCAN, relaxed it at 0 K within its space group, and searched its primitive cell for a lower electronic or magnetic state. Its Fermi surface is in r²SCAN, PBEsol, LAK (the meta-GGA of Lebeda, Aschebrock and Kümmel), HSE06 and r²SCAN with spin–orbit coupling, all from that structure and any moments, with no further search. Spin–orbit coupling is left out unless it's named. The interpolated bands were cut into sheets at a row of energies, for a thermal mean at 295 K, and Chambers's formula was summed over the electrons' semiclassical orbits on them, without magnetic breakdown. Except in any section on phonons, the scattering isn't calculated. Every state is assumed to have either the same mean free path λ or the same relaxation time, whose size then cancels from the weak-field Hall coefficient. In r²SCAN with spin–orbit coupling the sheets are the program's coarser ones, since the run with the usual ones failed. The Hall tensors for assumed scattering in r²SCAN with spin–orbit coupling, at 295 K, and any bands' parts of them, come instead from further runs, in which our own code summed the weak-field limit of Chambers's formula over the sheets' triangles, with no orbits. Those sheets were cut at the usual accuracy.", "definitions": "The Hall tensor R is that of E = (R B) × J, and is negative for electrons. Its mean is a third of its trace. The Hall density is 1/|eR|, from that mean, and counts the carriers only for a single round pocket. ρλ is the resistivity times an equal path, and its mean is that of the mean conductivity. The Hall mobility is the size of the mean R over the mean resistivity, so in an anisotropic metal it mixes directions. It's left out where the anisotropy is extreme, or puts it above the mobility for every choice of axes. The ballistic conductance is per area of the named plane. x lies along a, y in the plane of a and b, and z at right angles to both.", "tests": "Our tests, as shares of a Hall tensor's largest component (or of 0.5e-10 m³/C, if that is more), for assumed scattering: in the main method, finer meshes and sheets moved about 4,000 metals' tensors at 0 K by a median 0.3%, about one in 100 by over 10%, and the worst by 56%. Our own sum over the triangles stands in for the orbits where the usual sheets failed, where ρλ differs over tenfold between directions, or where the tensors at 0 and 295 K lie very far apart. In PBEsol, VASP with BoltzTraP2 repeated 131 cells of up to 8 atoms within a median 2.5% for equal paths and 5% for equal times, though a tenth were over about 20% off, and the worst 73%. The finer settings moved the mean transverse magnetoresistance at 100 T nm by a median 0.3% of itself and up to 20%, where it's over 0.001%. HSE06's k-mesh is twice as coarse as the others', and neither it nor the phonons' meshes were tested.", "lab_check": "Our Hall coefficients missed their lab check, which was fixed beforehand for equal paths. In 15 nonmagnetic compounds at room temperature, two of them silicides and none an aluminide, the main method's differed from the measured ones by a median 59%, with one sign wrong, and 5 of 14 elements' signs were wrong too. For equal times the compounds' differed by 57%, with no sign wrong. With the phonons' own scattering they differed by 39%, with no sign wrong, in the 14 that gave a value. Most of the measurements are of films or were read off figures, and three doubtful ones were left out. Other studies of three of our worst misses, which we looked for only afterwards, differ from those used by up to tenfold and lie nearer to ours, so these figures may overstate our errors up to twofold.", "doubts": ["Some of these results are doubtful; see the notes after them."], "with_the_phonons'_scattering": "Its phonons weren't calculated, so its stability is unchecked too.", "Hall_coefficient_at_295_K_for_assumed_scattering_1e-10_m3_C": {"r²SCAN": {"equal_mean_free_paths": {"field along a": -54.1, "field along b": -35.5, "field along c": -4.29, "mean": -31.3}, "equal_relaxation_times": {"field along a": -5.52, "field along b": 3.24, "field along c": 24.1, "mean": 7.27}}, "PBEsol": {"equal_mean_free_paths": {"field along a": -39.1, "field along b": -20.0, "field along c": -6.7, "mean": -21.9}, "equal_relaxation_times": {"field along a": -6.7, "field along b": 11.9, "field along c": 16.6, "mean": 7.26}}, "LAK": {"equal_mean_free_paths": {"field along a": -70.1, "field along b": -56.3, "field along c": -2.78, "mean": -43.1}, "equal_relaxation_times": {"field along a": 0.355, "field along b": -16.4, "field along c": 35.7, "mean": 6.56}}, "HSE06": {"equal_mean_free_paths": {"field along a": -84.1, "field along b": -93.2, "field along c": -16.4, "mean": -64.6}, "equal_relaxation_times": {"field along a": 3.32, "field along b": -33.9, "field along c": 38.5, "mean": 2.63}}, "r²SCAN with spin–orbit coupling": {"equal_mean_free_paths": {"field along a": -52.8, "field along b": -32.4, "field along c": -3.95, "mean": -29.7}, "equal_relaxation_times": {"field along a": -5.48, "field along b": 6.46, "field along c": 24.1, "mean": 8.36}}}, "its_mean_for_equal_paths": {"sign": "All 5 methods with a value have it negative, though they share that assumption.", "range_across_methods_1e-10_m3_C": 42.7, "as_percent_of_their_mean_size": 110.0, "equal_times_give_the_opposite_sign_in": ["r²SCAN", "PBEsol", "LAK", "HSE06", "r²SCAN with spin–orbit coupling"]}, "by_band_in_r²SCAN_for_equal_paths": {"about": "The bands near the Fermi level, upwards in energy, but for those with next to no part. Two that a screw axis sticks together on a face of the zone count as one.", "bands": [{"percent_of_the_conductivity": 45.0, "part_of_the_mean_Hall_coefficient_1e-10_m3_C": 22.0}, {"percent_of_the_conductivity": 54.7, "part_of_the_mean_Hall_coefficient_1e-10_m3_C": -52.4}, {"percent_of_the_conductivity": 0.3, "part_of_the_mean_Hall_coefficient_1e-10_m3_C": -0.872}]}, "magnetoresistance": {"about": "The rise of the resistivity in a field, in % and to no finer than 0.001, for equal paths. It depends only on the field times the path. A mean is over fields and currents along x, y and z. These values have no lab check.", "transverse_mean": {"r²SCAN": {"100 T nm": 3.5, "1000 T nm": 130.0}, "PBEsol": {"100 T nm": 3.5, "1000 T nm": 120.0}, "LAK": {"100 T nm": 4.1, "1000 T nm": 150.0}, "HSE06": {"100 T nm": 5.5, "1000 T nm": 190.0}, "r²SCAN with spin–orbit coupling": {"100 T nm": 3.6, "1000 T nm": 130.0}}, "longitudinal_mean": {"r²SCAN": {"100 T nm": 1.6, "1000 T nm": 18.0}, "PBEsol": {"100 T nm": 1.5, "1000 T nm": 18.0}, "LAK": {"100 T nm": 1.6, "1000 T nm": 18.0}, "HSE06": {"100 T nm": 2.0, "1000 T nm": 22.0}, "r²SCAN with spin–orbit coupling": {"100 T nm": 1.6, "1000 T nm": 18.0}}, "in_r²SCAN_at_100_T_nm": {"field along x": {"current along x": 0.9, "current along y": 2.2, "current along z": 3.5}, "field along y": {"current along x": 2.5, "current along y": 0.58, "current along z": 2.7}, "field along z": {"current along x": 5.1, "current along y": 4.9, "current along z": 3.3}}}, "Fermi_surface": {"r²SCAN": {"rho_lambda_1e-16_ohm_m2": {"along a": 49.1, "along b": 38.8, "along c": 139.0, "mean": 56.3}, "mean_speed_1e5_m_s": 3.88, "ballistic_conductance_1e15_S_m2": {"(001)": 0.0769, "(100)": 0.142, "(010)": 0.162, "(110)": 0.153, "(101)": 0.0967, "(011)": 0.0926, "(111)": 0.105}}, "PBEsol": {"rho_lambda_1e-16_ohm_m2": {"along a": 41.6, "along b": 30.3, "along c": 96.7, "mean": 44.5}, "mean_speed_1e5_m_s": 3.92, "ballistic_conductance_1e15_S_m2": {"(001)": 0.104, "(100)": 0.171, "(010)": 0.207, "(110)": 0.189, "(101)": 0.124, "(011)": 0.123, "(111)": 0.135}}, "LAK": {"rho_lambda_1e-16_ohm_m2": {"along a": 61.9, "along b": 51.4, "along c": 160.0, "mean": 71.7}, "mean_speed_1e5_m_s": 3.6, "ballistic_conductance_1e15_S_m2": {"(001)": 0.0634, "(100)": 0.112, "(010)": 0.124, "(110)": 0.12, "(101)": 0.0785, "(011)": 0.0742, "(111)": 0.0848}}, "HSE06": {"rho_lambda_1e-16_ohm_m2": {"along a": 86.3, "along b": 67.5, "along c": 209.0, "mean": 96.2}, "mean_speed_1e5_m_s": 3.98, "ballistic_conductance_1e15_S_m2": {"(001)": 0.0488, "(100)": 0.0819, "(010)": 0.0939, "(110)": 0.0886, "(101)": 0.0577, "(011)": 0.0566, "(111)": 0.0627}}, "r²SCAN with spin–orbit coupling": {"rho_lambda_1e-16_ohm_m2": {"along a": 49.3, "along b": 38.6, "along c": 138.0, "mean": 56.1}, "mean_speed_1e5_m_s": 3.84, "ballistic_conductance_1e15_S_m2": {"(001)": 0.0773, "(100)": 0.141, "(010)": 0.163, "(110)": 0.153, "(101)": 0.0968, "(011)": 0.093, "(111)": 0.105}}}, "at_0_K": {"Hall_coefficient_1e-10_m3_C": {"r²SCAN": {"equal_mean_free_paths": {"field along a": -63.8, "field along b": -39.3, "field along c": -11.2, "mean": -38.1}, "equal_relaxation_times": {"field along a": -9.34, "field along b": 15.4, "field along c": 22.5, "mean": 9.53}}, "PBEsol": {"equal_mean_free_paths": {"field along a": -45.5, "field along b": -22.6, "field along c": -14.9, "mean": -27.6}, "equal_relaxation_times": {"field along a": -9.41, "field along b": 23.0, "field along c": 14.6, "mean": 9.37}}, "LAK": {"equal_mean_free_paths": {"field along a": -90.3, "field along b": -71.5, "field along c": -13.3, "mean": -58.4}, "equal_relaxation_times": {"field along a": -2.34, "field along b": -12.9, "field along c": 34.7, "mean": 6.51}}, "HSE06": {"equal_mean_free_paths": {"field along a": -105.0, "field along b": -121.0, "field along c": -52.5, "mean": -92.8}, "equal_relaxation_times": {"field along a": 1.12, "field along b": 20.5, "field along c": 33.4, "mean": 18.3}}, "r²SCAN with spin–orbit coupling": {"equal_mean_free_paths": {"field along a": -61.6, "field along b": -35.9, "field along c": -10.5, "mean": -36.0}, "equal_relaxation_times": {"field along a": -9.57, "field along b": 21.9, "field along c": 22.6, "mean": 11.7}}}, "largest_change_of_a_component_with_finer_meshes_and_sheets_in_r²SCAN": {"equal_mean_free_paths": {"1e-10_m3_C": 0.17, "percent_of_the_largest_component": 0.3}, "equal_relaxation_times": {"1e-10_m3_C": 0.074, "percent_of_the_largest_component": 0.3}}}, "copper_calculated_likewise": {"Hall_coefficient_at_295_K_1e-10_m3_C": {"with_the_phonons'_scattering": {"r²SCAN": -0.399, "PBEsol": -0.389, "RPBE": -0.477}, "equal_mean_free_paths": {"r²SCAN": -0.357, "PBEsol": -0.358, "LAK": -0.35, "HSE06": -0.375}, "equal_relaxation_times": {"r²SCAN": -0.452, "PBEsol": -0.453, "LAK": -0.444, "HSE06": -0.472}}, "transverse_magnetoresistance_at_100_T_nm_percent": {"r²SCAN": 0.027, "PBEsol": 0.027, "LAK": 0.027, "HSE06": 0.028}}, "structure_in_r²SCAN": {"conventional_cell": {"lengths_A": [9.9525, 15.5169, 5.5497], "angles_deg": [90.0, 90.0, 90.0]}, "primitive_vectors_A": [[0.0, 7.7585, 2.7749], [4.9763, 0.0, 2.7749], [4.9763, 7.7585, 0.0]], "fractional_sites": [["Ca", 0.1194, 0.8807, 0.2877], ["Ca", 0.8807, 0.1194, 0.7122], ["Ca", 0.9623, 0.5378, 0.1306], ["Ca", 0.5378, 0.9623, 0.3693], ["Pd", 0.5365, 0.4634, 0.7159], ["Pd", 0.4634, 0.5365, 0.2843], ["Pd", 0.5341, 0.9657, 0.7135], ["Pd", 0.9657, 0.5341, 0.7866], ["Ge", 0.2615, 0.2615, 0.7385], ["Ge", 0.5115, 0.5115, 0.9885]]}, "notes_on_the_results": {"doubts": ["The mean Hall coefficient's sign depends on the scattering: r²SCAN's for equal paths is the opposite of that for equal times, and so may be wrong.", "In r²SCAN its ρλ differs 3.6-fold between directions, so a polycrystal's Hall coefficient can lie far from this mean."]}, "run_times": ["r²SCAN relaxation of the crystal, with a search for lower electronic states, in our DFT code (10 atoms): 497 s on 32 vCPUs (Intel Xeon).", "r²SCAN Fermi sheets at 295 K, with their orbits in a magnetic field, in our DFT code (10 atoms): 405 s on 16 vCPUs (Intel Xeon).", "r²SCAN Fermi sheets at 0 K, with their orbits in a magnetic field, in our DFT code, 2 runs (10 atoms): 70 to 329 s each on 16 vCPUs (AMD EPYC, Intel Xeon).", "PBEsol Fermi sheets at 295 K, with their orbits in a magnetic field, in our DFT code (10 atoms): 249 s on 16 vCPUs (Intel Xeon).", "PBEsol Fermi sheets at 0 K, with their orbits in a magnetic field, in our DFT code (10 atoms): 71 s on 16 vCPUs (Intel Xeon).", "LAK Fermi sheets at 295 K, with their orbits in a magnetic field, in our DFT code (10 atoms): 203 s on 16 vCPUs (Intel Xeon).", "LAK Fermi sheets at 0 K, with their orbits in a magnetic field, in our DFT code (10 atoms): 178 s on 16 vCPUs (Intel Xeon).", "HSE06 Fermi sheets at 295 K, with their orbits in a magnetic field, in our DFT code (10 atoms): 528 s on 16 vCPUs (Intel Xeon).", "HSE06 Fermi sheets at 0 K, with their orbits in a magnetic field, in our DFT code (10 atoms): 442 s on 16 vCPUs (Intel Xeon).", "r²SCAN with spin–orbit coupling Fermi sheets at 295 K, with their orbits in a magnetic field, in our DFT code, in which at least one calculation stopped for want of memory: 558 s on 16 vCPUs (AMD EPYC).", "r²SCAN with spin–orbit coupling Fermi sheets at 295 K, with their orbits in a magnetic field, in our DFT code (10 atoms): 339 s on 16 vCPUs (Intel Xeon).", "r²SCAN with spin–orbit coupling Fermi sheets at 0 K, with their orbits in a magnetic field, in our DFT code (10 atoms): 608 s on 16 vCPUs (Intel Xeon).", "r²SCAN with spin–orbit coupling Fermi sheets at 295 K, for the sum over their triangles, in our DFT code, in which at least one calculation stopped for want of memory (10 atoms): 1,291 s on 16 vCPUs (Intel Xeon).", "r²SCAN with spin–orbit coupling Fermi sheets at 295 K, for the sum over their triangles, in our DFT code (10 atoms): 2,487 s on 32 vCPUs (Intel Xeon)."]}